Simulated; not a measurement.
{"formula": "SrCu(CO3)2", "space_group": "P-1", "property": "magnetic ground state among collinear orders", "method": {"name": "r²SCAN+U (U = 3 eV on Cu)", "program": "dft", "known_error": "It can choose the wrong order, or give one to a crystal that really has none, and on three antiferromagnets of divalent Cu in our tests, r²SCAN with a U made the strongest coupling 1.3 to 1.9 times the measured one. Its competing phases and elements may have used any of our builds. Put on one zero, their energies agreed within 0.13 meV per atom in nine of ten, but about one magnetic run in fifty ended in another state."}, "notes": ["The moments are spins alone, and a site's is that within a sphere whose radius is about 0.4 of its atom's shortest bond.", "A label such as O2 counts that element's sites, in the structure's order.", "In our tests on ten oxides and oxychlorides of divalent Cu, the gap in r²SCAN with a U missed measured ones by 0.4 eV on average, and was from 1.0 too narrow to 0.4 too wide.", "With a U, an order of the d orbitals can distort a crystal far more than it really does."], "caution": "Some of these results are doubtful; see the notes after them.", "values": {"magnetic_order": "ferromagnetic", "kind_of_order_is_decided_in_this_method": false, "net_moment_μB_per_formula_unit": 1.0, "magnetisation_T": 0.099, "site_moments_μB": {"Cu": 0.74, "O2": 0.04, "O1": 0.05}, "list_of_orders": [{"order": "parallel spins", "energy_meV_per_magnetic_atom": 0}, {"order": "spins opposed in none of the Cu–Cu pairs at 4.64 Å, none at 5.10 Å and all at 6.05 Å", "energy_meV_per_magnetic_atom": 0.0}, {"order": "spins opposed in none of the Cu–Cu pairs at 4.64 Å, all at 5.10 Å and all at 6.05 Å", "energy_meV_per_magnetic_atom": 0.2}, {"order": "spins opposed in none of the Cu–Cu pairs at 4.64 Å, all at 5.10 Å and none at 6.05 Å", "energy_meV_per_magnetic_atom": 0.2}, {"order": "spins opposed in all of the Cu–Cu pairs at 4.64 Å, all at 5.10 Å and all at 6.05 Å", "energy_meV_per_magnetic_atom": 2.2}]}, "structure": {"cell": {"a": 4.642, "b": 5.101, "c": 6.046, "alpha": 69.62, "beta": 71.76, "gamma": 63.19}, "sites": [["Sr", "1a", 0, 0, 0], ["Cu", "1h", 0.5, 0.5, 0.5], ["C", "2i", 0.1969, 0.2855, 0.2771], ["O", "2i", 0.1006, 0.6706, 0.7264], ["O", "2i", 0.2427, 0.5089, 0.2951], ["O", "2i", 0.4283, 0.0382, 0.2462]], "relaxed_in": "r²SCAN+U (U = 3 eV on Cu)", "starting_structure": "a calculated one from the Alexandria database"}, "ground_state": {"method": "r²SCAN+U", "program": "dft", "energy_above_hull_meV_per_atom": 21}, "notes_on_the_results": {"notes": ["By their coarse meshes of k-points, the list's energies can be several meV off.", "The crystal's relaxation began in space group R-3 with 10 atoms in the primitive cell, and didn't keep that symmetry.", "The magnetic order is undecided, since the lowest states are too close to rank with confidence. One of them has opposed spins and no net moment, and the values are for another.", "This is the lowest state found from 14 collinear starts. The list's distances and energies, per Cu, are from rougher runs with fewer k-points, on the structure relaxed from parallel spins. With the full k-points, and relaxed only where that promised a gain, the best other state lies within 0.1 meV per Cu of it. The gap depends on the order: in r²SCAN+U and on the same k-points, another state, with opposed spins and no net moment, has a gap that is 0.06 eV wider. In the rougher runs, an opposed order at +2.2 meV per Cu has a gap in r²SCAN+U that is 0.17 eV wider than parallel spins'. The list leaves out further states, from +1.0 up.", "The electrons with a U may settle in several states, and this is the lowest that a search found in this cell. The orbitals with a U have less symmetry than the starting structure, and the atoms were free to follow. A run that starts from free atoms' orbitals, with high parallel spins, ends instead in a metal. That lies 43 meV per atom above the lowest state that a search of the orbitals finds, with both on a starting guess that a learned potential had relaxed and DFT hadn't."]}}